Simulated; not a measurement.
{"formula": "MnV4Se8", "space_group": "F-43m", "property": "phonon spectrum", "method": {"name": "harmonic phonons by finite displacements in r²SCAN", "program": "The DFT code for the forces and phonopy 4.13 for the interpolation, with our own scripts for the force constants and sums", "known_error": "In our tests of r²SCAN on magnetic insulators, mostly with a U, the highest optical frequency at Γ, without any longitudinal shift, was typically 1% from the measured one and at worst 35% (17 crystals), and the entropy, which lacks the spins' part, up to 22% too low (4)."}, "notes": ["The force constants are from frozen waves at 3 distinct wavevectors, on a superlattice that is at least 14 Å across.", "The LO–TO splitting is from Born charges and ε∞ found by perturbation theory with PBEsol+U, on the crystal as relaxed in PBEsol+U, with a U of 3.9 eV on Mn and 2.4 eV on V, so the longitudinal modes and the highest frequency are less sure than the rest.", "The optical frequencies at Γ are without the shift of the longitudinal modes.", "The sums over the modes are given whether or not the crystal survives to each temperature, and leave out anharmonicity, thermal expansion and the spins' part.", "An instability between the calculated wavevectors could be missed, as could a weak one to a uniform strain.", "The Debye temperature is that of a Debye spectrum with the same mean frequency, and can lie far from the usual one, which rests on the sound waves.", "The dispersion's lines are in the reciprocal axes of the conventional cell, and run from Γ up to the wave that doubles the primitive cell. A point with * is interpolated, which is least sure for the lowest branches, and can make a real mode imaginary. At ζ = 0 the longitudinal modes have their shift for that direction.", "The remaining notes are on the crystal's structure and ground state.", "r²SCAN can choose the wrong magnetic order, or give one to a crystal that really has none."], "caution": "The crystal's structure or ground state is in some doubt; see the notes after the results.", "structure": {"cell": {"a": 10.332}, "sites": [["Mn", "4a", 0, 0, 0], ["V", "16e", 0.3902, 0.3902, 0.3902], ["Se", "16e", 0.137, 0.137, 0.137], ["Se", "16e", 0.6271, 0.6271, 0.6271]], "relaxed_in": "r²SCAN", "starting_structure": "a calculated one from the Alexandria database"}, "values": {"has_imaginary_modes": false, "highest_frequency_cm-1": 322, "optical_frequencies_at_gamma_cm-1": [87, 87, 87, 107, 107, 107, 131, 131, 131, 132, 132, 141, 141, 141, 148, 148, 165, 165, 165, 203, 215, 215, 215, 224, 227, 227, 227, 228, 228, 249, 249, 249, 292, 319, 319, 319], "highest_longitudinal_frequency_at_gamma_cm-1": 320, "frequencies_at_zone_boundary_cm-1": {"L": [49, 49, 80, 80, 83, 100, 113, 113, 118, 118, 120, 129, 135, 135, 135, 140, 140, 152, 152, 157, 162, 162, 189, 205, 217, 217, 225, 225, 226, 232, 237, 237, 248, 248, 260, 285, 312, 312, 322], "X": [68, 68, 74, 74, 96, 103, 111, 114, 115, 115, 120, 120, 132, 132, 143, 145, 148, 149, 149, 156, 156, 168, 181, 205, 220, 220, 224, 227, 229, 235, 235, 236, 248, 248, 263, 283, 314, 314, 314]}, "dispersion_cm-1": {"(ζ, 0, 0)": {"ζ = 0": [0, 0, 0, 87, 87, 87, 107, 107, 107, 131, 131, 131, 132, 132, 141, 141, 141, 148, 148, 165, 165, 166, 203, 215, 215, 217, 224, 227, 227, 227, 228, 228, 249, 249, 251, 292, 319, 319, 320], "ζ = 1/2*": [41, 41, 64, 84, 84, 93, 109, 109, 112, 125, 127, 127, 130, 132, 137, 145, 145, 147, 154, 160, 160, 165, 196, 211, 218, 218, 222, 226, 228, 231, 231, 231, 248, 248, 258, 288, 317, 317, 318], "ζ = 1": [68, 68, 74, 74, 96, 103, 111, 114, 115, 115, 120, 120, 132, 132, 143, 145, 148, 149, 149, 156, 156, 168, 181, 205, 220, 220, 224, 227, 229, 235, 235, 236, 248, 248, 263, 283, 314, 314, 314]}, "(ζ, ζ, 0)": {"ζ = 0": [0, 0, 0, 87, 87, 87, 107, 107, 107, 131, 131, 131, 132, 132, 141, 141, 141, 148, 148, 165, 165, 166, 203, 215, 215, 217, 224, 227, 227, 227, 228, 228, 249, 249, 251, 292, 319, 319, 320], "ζ = 1/2*": [48, 58, 77, 79, 88, 95, 105, 107, 116, 121, 125, 134, 134, 135, 136, 140, 140, 150, 154, 156, 161, 164, 190, 205, 216, 221, 225, 226, 227, 230, 235, 237, 248, 248, 260, 285, 312, 315, 319], "ζ = 1": [68, 68, 74, 74, 96, 103, 111, 114, 115, 115, 120, 120, 132, 132, 143, 145, 148, 149, 149, 156, 156, 168, 181, 205, 220, 220, 224, 227, 229, 235, 235, 236, 248, 248, 263, 283, 314, 314, 314]}, "(ζ, ζ, ζ)": {"ζ = 0": [0, 0, 0, 87, 87, 87, 107, 107, 107, 131, 131, 131, 132, 132, 141, 141, 141, 148, 148, 165, 165, 166, 203, 215, 215, 217, 224, 227, 227, 227, 228, 228, 249, 249, 251, 292, 319, 319, 320], "ζ = 1/4*": [31, 31, 62, 85, 86, 86, 109, 109, 114, 124, 124, 133, 133, 133, 139, 140, 140, 152, 152, 161, 163, 163, 198, 211, 216, 216, 226, 226, 227, 227, 232, 232, 249, 249, 257, 289, 316, 316, 321], "ζ = 1/2": [49, 49, 80, 80, 83, 100, 113, 113, 118, 118, 120, 129, 135, 135, 135, 140, 140, 152, 152, 157, 162, 162, 189, 205, 217, 217, 225, 225, 226, 232, 237, 237, 248, 248, 260, 285, 312, 312, 322]}}, "density_of_states": {"bin_width_cm-1": 20, "percent_of_modes": [0, 1, 3, 5, 6, 9, 14, 14, 4, 2, 7, 17, 6, 2, 3, 7, 1]}, "mean_frequency_cm-1": 175, "mean_frequency_by_element_cm-1": {"Mn": 185, "V": 219, "Se": 152}, "debye_temperature_of_the_mean_frequency_K": 336, "widest_gap_cm-1": 20, "branch_groups": [{"branches": 22, "range_cm-1": [0, 168], "kinetic_energy_percent": {"Se": 82, "V": 12}}, {"branches": 10, "range_cm-1": [181, 238], "kinetic_energy_percent": {"V": 62, "Se": 35}}, {"branches": 3, "range_cm-1": [247, 263], "kinetic_energy_percent": {"Se": 50, "Mn": 45}}, {"branches": 1, "range_cm-1": [283, 292], "kinetic_energy_percent": {"V": 81, "Se": 18}}, {"branches": 3, "range_cm-1": [311, 322], "kinetic_energy_percent": {"V": 70, "Se": 30}}], "zero_point_energy_meV_per_atom": 32.5, "vibrational_free_energy_meV_per_atom": {"50 K": 32, "100 K": 29, "200 K": 11, "298 K": -18, "600 K": -149, "1000 K": -382}, "vibrational_entropy_J_per_K_mol_atoms": {"50 K": 3.0, "100 K": 10.5, "200 K": 23.5, "298 K": 32.5, "600 K": 49.3, "1000 K": 61.9}, "isochoric_heat_capacity_J_per_K_mol_atoms": {"50 K": 6.5, "100 K": 15.2, "200 K": 21.6, "298 K": 23.3, "600 K": 24.5, "1000 K": 24.8}, "isochoric_specific_heat_at_298_K_J_per_g_K": 0.34, "mean_on_site_force_constant_N_per_m": {"Mn": 127, "V": 160, "Se": 124}, "rms_displacement_along_one_axis_at_298_K_Å": {"Mn": 0.093, "V": 0.085, "Se": 0.089}, "rms_displacement_along_one_axis_at_0_K_Å": {"Mn": 0.046, "V": 0.043, "Se": 0.041}}, "ground_state": {"method": "r²SCAN", "program": "dft", "energy_above_hull_meV_per_atom": 0, "magnetic_order": "ferromagnetic"}, "notes_on_the_results": {"notes": ["The zone's boundary is listed only where a wave doubles the cell. The softest mode there has 73% of its kinetic energy on Se and 23% on V, and moves the atoms mostly across the wavevector. Se moves furthest.", "The forces are those of its calculated ferromagnetic order at 0 K.", "The remaining notes are on the crystal's structure and ground state.", "Without a U, the gap in r²SCAN of a compound with moments on an open d shell can be several times too narrow."]}, "run_times": {"this_property": ["r²SCAN single point (13 atoms, 6×6×6 k-mesh, spin-polarised): 34 s on 4 vCPUs (AMD EPYC).", "r²SCAN single point, 23 runs (spin-polarised): from 53 s (13 atoms, 6×6×6 k-mesh) to 2.5 min (26 atoms, 108 k-points) on 16 vCPUs (AMD EPYC), summing to 44 min.", "PBEsol+U single point, 14 runs (13 atoms, spin-polarised): from 9 s (3×3×3 k-mesh, light settings) to 44 s (4×4×4 k-mesh) on 4 vCPUs (AMD EPYC), summing to 5.5 min.", "PBEsol+U search for the lowest filling of the orbitals, 2 runs (13 atoms, 2×2×2 k-mesh, spin-polarised, light settings): 6 s to 2.5 min each on 4 vCPUs (AMD EPYC).", "PBEsol+U relaxation (13 atoms, 4×4×4 k-mesh, spin-polarised, 6 steps): 25 s on 4 vCPUs (AMD EPYC).", "PBEsol+U single point with band energies, 2 runs (13 atoms, 5×5×5 k-mesh, spin-polarised): 32 s (bands at 19 k-points) and 39 s (bands at 33 k-points) on 4 vCPUs (AMD EPYC).", "PBEsol+U DFPT permittivity and Born charges with their ground state (13 atoms, 5×5×5 k-mesh, further k-points of its own for the field's response, spin-polarised): 67 s on 16 vCPUs (AMD EPYC).", "phonopy, phonon spectrum and thermal properties from given force constants (13 atoms): 2 s on 4 vCPUs (AMD EPYC).", "phonopy, phonon density of states from given force constants (13 atoms): 2 s on 4 vCPUs (AMD EPYC).", "phonopy, phonon dispersion from given force constants (13 atoms): 2 s on 4 vCPUs (AMD EPYC).", "Together these used 13 vCPU-hours."]}}